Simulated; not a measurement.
{"formula": "Nb2O5", "space_group": "C2", "property": "quasiparticle band gap", "method": {"name": "G₀W₀ from r²SCAN, without phonons or spin–orbit coupling, but for the values that name the coupling", "program": "dft", "known_error": "In our tests on 47 oxides of early transition metals, G₀W₀ from r²SCAN was nearly always too wide: by 0.3 eV on average against ten band gaps, and by 1.2 against 37 edges of absorption. With Ti, V or Cr that is probably partly because our basis is incomplete."}, "notes": ["For the gap with spin–orbit coupling, each band edge is moved as the coupling moves it in r²SCAN.", "The DFT code gives the quasiparticle levels, and our own scripts extrapolate them in plane waves and k-points and interpolate them onto a denser mesh of k-points.", "Coordinates of k are in the reciprocal axes of the conventional cell."], "caution": "The crystal's structure or ground state is in some doubt; see the notes after the results.", "structure": {"cell": {"a": 6.089, "b": 5.152, "c": 5.763, "beta": 118.44}, "sites": [["Nb", "4c", 0.1908, 0, 0.7944], ["O", "2a", 0, 0.2421, 0], ["O", "4c", 0.0765, 0.6739, 0.8529], ["O", "4c", 0.1758, 0.0224, 0.4633]], "relaxed_in": "r²SCAN", "starting_structure": "a calculated one from the Materials Project"}, "values": {"band_gap_eV": 3.18, "gap_type": "indirect", "valence_top_at": "Γ", "conduction_bottom_at": "zone-boundary point k = (0.5, 0.5, 0)", "least_direct_gap_eV": 3.74, "least_direct_gap_at": "near k = (0, 0.56, 0)", "numerical_error_eV": 0.07, "quasiparticle_weight_at_valence_top": 0.75, "quasiparticle_weight_at_conduction_bottom": 0.78, "gap_between_the_same_states_in_r²SCAN_eV": 2.31, "gap_between_the_same_states_with_bare_exchange_eV": 12.1, "band_gap_with_spin_orbit_eV": 3.18, "least_direct_gap_with_spin_orbit_eV": 3.74}, "measured": ["Measured on Nb2O5 (phase not stated): band gap 3.4 eV (n-type).", "Measured on Nb2O5 (orthorhombic T-phase, Pbam): band gap 3.42 eV (powder, UV-vis spectroscopy).", "Measured on Nb2O5 (phase not stated): band gap 3.4 eV (approximate).", "Measured on Nb2O5 (orthorhombic, Pbam): band gap 3.5 eV."], "ground_state": {"method": "r²SCAN", "program": "dft", "energy_above_hull_meV_per_atom": 354, "band_gap_eV": 2.31, "magnetic_order": "none"}, "notes_on_the_results": {"notes": ["On 75 k-points, with the screening and the empty bands cut off at 100 eV, G₀W₀'s gap is an unconverged 2.87 eV. Extrapolating the mesh, from 48 and 75 points, changes that by 0.00 eV. Extrapolating the basis, by runs with harder PAW files and cutoffs of up to 400 eV on a coarser mesh, and by a remainder that is fitted to higher cutoffs in small cells, changes it by +0.31 eV. The numerical error is about ±0.07 eV, mostly from the basis.", "Spin–orbit coupling changes r²SCAN's gap by under 0.02 eV.", "The remaining notes are on the crystal's structure and ground state.", "The crystal lies 354 meV per atom above another structure of this formula, a measured one (COD 1528678) in space group C2/c."]}, "run_times": {"this_property": ["G₀W₀@r²SCAN quasiparticle energies with their ground state, 5 runs (7 atoms): from 11 s (2×2×2 k-mesh, 208 bands, 100 eV screening cutoff) to 73 s (75 k-points, 208 bands, 100 eV screening cutoff) on 4 vCPUs (Intel Xeon), summing to 3.4 min.", "G₀W₀@r²SCAN quasiparticle energies with their ground state (7 atoms, 2×2×2 k-mesh, 1,472 bands, 400 eV screening cutoff): 32 s on 16 vCPUs (Intel Xeon).", "r²SCAN single point with band energies (7 atoms, 120 k-points, bands at 32 k-points): 7 s on 4 vCPUs (Intel Xeon 6975P-C).", "r²SCAN+SOC single point with band energies (7 atoms, 120 k-points, with a search for the band edges over many further k-points): 9 s on 16 vCPUs (AMD EPYC).", "Together these used 25 vCPU-minutes."]}}